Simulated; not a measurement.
{"formula": "K3Mo2O7Br", "space_group": "P6_3/mmc", "property": "Bader charges", "method": {"name": "r²SCAN, with Bader's analysis of the density", "program": "our DFT code", "known_error": "In our tests on over 100 crystals, our DFT code's and VASP's mean charges of an element differed by 0.01 e in the median, and by about 0.3 e at most, in perchlorates, where our DFT code's match a calculation with all the electrons."}, "notes": ["Sites are numbered by element in the order of the structure's list, and are given only where an element's atoms differ by 0.05 e or more.", "A Bader charge is not an oxidation state: in a salt it's usually smaller, and in an alloy it also counts how the atoms share the space.", "Our own script averages the atoms' charges, and gives any maximum of the density on a bond between two like atoms of a non-metal or metalloid to those atoms.", "The remaining notes are on the crystal's structure and ground state.", "In a wide-gap oxide of Ti, V, Nb, Ta, Mo or W, the gap in r²SCAN is typically 0 to 15% below the measured edge of absorption, by our tests."], "values": {"mean_charges_e": {"K": 0.88, "Mo": 2.69, "O": -1.03, "Br": -0.81}, "charges_of_unlike_sites_e": {"O1": -1.17, "O2": -1.01}, "mean_basin_volumes_Å3": {"K": 19.8, "Mo": 11.0, "O": 17.4, "Br": 40.0}}, "structure": {"cell": {"a": 5.997, "c": 15.626}, "sites": [["K", "2c", "1/3", "2/3", 0.25], ["K", "4f", "1/3", "2/3", 0.5409], ["Mo", "4e", 0, 0, 0.13], ["O", "2b", 0, 0, 0.25], ["O", "12k", 0.157, 0.314, 0.0917], ["Br", "2d", "1/3", "2/3", 0.75]], "relaxed_in": "r²SCAN", "starting_structure": "a calculated one from the Materials Project"}, "ground_state": {"method": "r²SCAN", "program": "our DFT code", "energy_above_hull_meV_per_atom": 12, "magnetic_order": "none"}, "run_times": {"this_property": ["Our DFT code, r²SCAN single point with Bader charges (26 atoms, 147 k-points): 11 s on 16 vCPUs (AMD EPYC)."]}}